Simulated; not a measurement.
{"step": "MoCl5* + SiCl3* → MoCl4* + SiCl4*", "face": "hexagonal MoSi₂(10-11)", "about": "Part of a network of reactions for the thermal atomic layer deposition of MoSi2 on itself. The slab was cut from the crystal at rev-vdW-DF2's lattice (a = 4.612, c = 6.600 Å), and is 6.8 Å thick, with its lowest 45% of atoms held and Si outermost. In rev-vdW-DF2 it had the lowest surface energy, by only 0.7%, of 24 endings of 6 low-index faces that aren't polar, each in its smallest cell, at chemical potentials midway between those of the film's equilibria with its two neighbouring solids. In rev-vdW-DF2's tests of this slab with Cl, CO and an adatom, a finer k-mesh than the energies' moved an energy of adsorption by up to 0.02 eV (1.5%), a wider cell (where the site was the same) by 0.02 eV (1.3%), and more held layers by 0.03 eV (2.0%), where the percentages are of those energies' mean size. The solid MoSi2 of a cycle's reactions is the usual form, against which this one's static energy is +0.028 eV an atom in rev-vdW-DF2. The film is taken to be this form of the crystal, though it may grow in another, or be amorphous.", "method": "Plane-wave PAW DFT in our DFT code. rev-vdW-DF2 made the structures and vibrations, from starts that learned potentials proposed, and r²SCAN+rVV10, optB88-vdW and RPBE are single points on those structures. optB88-vdW is close kin to rev-vdW-DF2, so their agreement shows little, and RPBE has no dispersion, so it binds large fragments too weakly. A star marks what is adsorbed. Each fragment is alone in its cell on a clean face, where a film that grows is crowded and rough. Energies are electronic, with no zero-point energy unless they say so. The slab is Mo30Si70, with its lowest 45 atoms held, in a cell of 1.78 nm² by 25 Å, with a dipole correction. Its k-mesh is 2×2 shifted for structures and 2×2 shifted for energies, which are extrapolated from a Gaussian smearing of 0.2 eV. Each energy had a search for lower electronic states. rev-vdW-DF2's also tested for a magnet, and the other methods have spin only where it found one. Wavenumbers are with the slab held still, so by the reduced mass the stretch of a bond to one of its atoms is too low, by up to about half where that atom is much the lighter. Reactants and products are each at their lowest found, and apart, from runs that aren't among those timed here. For a metal complex that any cycle doses, a whole silane, H2, O2, O3 and N2O, that is only among the forms in which it lands from the gas. Atoms count as bonded within 1.22 times the sum of their covalent radii plus 0.1 Å, and hollows of different stacking aren't told apart.", "search": "The learned potential PET-MAD began 18 scans and 40 guesses with the bonds half made, and refined the lowest, which it also tried at 24 other places. Another learned potential climbed from 32 copies of the lowest tops. DFT tried 1 of the lowest paths, and a lower one may exist. Moves between sites and conformers are taken to be faster than the step. One calculator jumped between all these structures, which is the likely cause of any warning on its trajectory's energy.", "known_errors": ["Against 15 barriers of small molecules on Ru, Rh, Ir and NiAl, derived from measurements (three are those of functionals that match molecular beams, one of them RPBE), the mean absolute error was 0.41 eV (46% of the mean size) in rev-vdW-DF2, 0.50 (55%) in r²SCAN+rVV10, 0.35 (39%) in optB88-vdW and 0.16 (18%) in RPBE. On average rev-vdW-DF2 put the 7 from the gas 0.56 eV (77%) too low, the 5 splittings on the surface 0.29 eV (31%) too low and the 3 recombinations 0.28 eV (22%) too high. In rev-vdW-DF2, 29 differences between them of over 0.2 eV (0.87 on average) were 58% off, and 86% had the right sign. So rev-vdW-DF2 missed our pass mark (0.2 eV and 25%, with differences under 50% off and 85% right in sign). RPBE met it. Trends between faces are barely tested. No measured case had a halogen, a precursor or a large ligand, or was on Mo or a silicide.", "In all 26 whole reactions that were checked against tabulated enthalpies (of metal halides, carbonyls and RuO₄), all four methods put the way from the gaseous precursor to the film too far uphill, by a mean 1.6 to 1.9 eV a molecule (47% to 57% of the mean size). Their spread doesn't show this error, and how it's shared among the steps is unknown.", "A random 162 steps were searched again on PET-MAD alone, about three times as hard and from another seed. In rev-vdW-DF2 its top was over 0.1 eV lower (about 14% of a typical barrier) in 24, and that much higher in 11. Only 10 of the lower ones were converged saddles that lead to the products, and those were at most 0.5 eV lower.", "As a test of the program alone, VASP made r²SCAN+rVV10 single points on the same structures for 1099 steps of smaller fragments without spin. Its barriers differed from our DFT code's by a mean 0.004 eV (0.6% of their mean size), and by at most 0.03."], "outcome": "The top is a saddle that was converged on DFT's forces, with a negative curvature along its mode. DFT relaxations from its two sides gave the structures before and after it. Those could stop at 0.05 eV/Å, so either may be a shelf and no true minimum.", "top_above_the_reactants_eV": {"rev-vdW-DF2": 0.93, "r²SCAN+rVV10": 1.08, "optB88-vdW": 0.93, "RPBE": 1.07, "range": "0.15 eV, 15% of their mean size (0.15 eV without RPBE)"}, "reaction_energy_eV": {"rev-vdW-DF2": 0.21, "r²SCAN+rVV10": 0.34, "optB88-vdW": 0.2, "RPBE": -0.38, "range": "0.72 eV, 255% of their mean size (0.14 eV without RPBE)", "signs": "differ, but only by RPBE's"}, "rates": {"about": "By transition-state theory, at kT/h over the highest in free energy of the top and the two sides, with no tunnelling, diffusion or count of equivalent paths. Where two fragments meet, a constant is per site, and is to be multiplied by both coverages. The adsorbate's atoms vibrate harmonically on a rigid slab, with imaginary modes and those under 50 cm⁻¹ raised to that, which understates the entropy of what is loosely bound.", "°C": [200, 300, 400], "forward": {"rev-vdW-DF2_zero_point_change_to_the_top_eV": -0.03, "rev-vdW-DF2_prefactor_over_the_top_at_300_°C_per_s": "5.4e+12", "log10_rate_constant_per_s": {"rev-vdW-DF2": [3.1, 4.8, 6.0], "r²SCAN+rVV10": [1.5, 3.5, 4.9], "optB88-vdW": [3.0, 4.8, 6.0], "RPBE": [1.6, 3.6, 5.0], "range": [1.6, 1.3, 1.1], "range_without_RPBE": [1.6, 1.3, 1.1]}}, "backward": {"rev-vdW-DF2_zero_point_change_to_the_top_eV": -0.03, "rev-vdW-DF2_prefactor_over_the_top_at_300_°C_per_s": "2.7e+11", "log10_rate_constant_per_s": {"rev-vdW-DF2": [4.0, 5.3, 6.3], "r²SCAN+rVV10": [3.8, 5.2, 6.1], "optB88-vdW": [3.9, 5.2, 6.2], "RPBE": [-3.8, -1.1, 0.8], "range": [7.8, 6.4, 5.5], "range_without_RPBE": [0.2, 0.1, 0.2]}}}, "in_rev-vdW-DF2": {"apart": {"MoCl5*": "Mo to 2 Mo and 2 Si; Cl to 1 Si (×3); Cl to 1 Mo and 1 Si", "SiCl3*": "Si to 1 Si", "MoCl4*": "Mo to 1 Mo and 3 Si; Cl to 1 Si; Cl to 1 Mo and 1 Si", "SiCl4*": "no bond to the slab"}, "along_the_path": {"before": {"eV_against_the_top_on_the_structures_mesh": -0.86, "parting_Mo1–Cl4_Å": 2.53, "forming_Cl4–Si8_Å": 3.61, "bonded": "Mo to 2 Mo and 2 Si; Cl to 1 Si (×3); Cl to 1 Mo and 1 Si; Si to 1 Si"}, "top": {"eV_against_the_top_on_the_structures_mesh": 0.0, "parting_Mo1–Cl4_Å": 3.83, "forming_Cl4–Si8_Å": 2.54, "bonded": "Mo to 2 Mo and 2 Si; Cl to 1 Si (×4); Cl to 1 Mo and 1 Si; Si to 1 Si"}, "after": {"eV_against_the_top_on_the_structures_mesh": -0.97, "parting_Mo1–Cl4_Å": 5.89, "forming_Cl4–Si8_Å": 2.08, "bonded": "Mo to 2 Mo and 3 Si; Cl to 1 Si (×4); Cl to 1 Mo and 1 Si; Si to 1 Si"}}, "at_the_top": {"bonds_to_the_slab_Å": {"Mo1–Si(s)": [2.49, 2.56], "Mo1–Mo(s)": [2.78, 3.11], "Cl2–Si(s)": [2.17], "Cl3–Mo(s)": [2.47], "Cl3–Si(s)": [2.49], "Cl4–Si(s)": [2.32], "Cl5–Si(s)": [2.27], "Si8–Si(s)": [2.36], "Cl9–Si(s)": [2.33]}, "own_bonds_Å": {"Mo1–Cl2": 2.59, "Mo1–Cl3": 2.42, "Mo1–Cl5": 2.59, "Mo1–Cl6": 2.37, "Cl4–Si8": 2.54, "Cl7–Si8": 2.06, "Si8–Cl9": 2.4, "Si8–Cl10": 2.05}, "bader_charge_e": -2.3, "bader_charges_e": {"Mo1": 0.94, "Cl2": -0.64, "Cl3": -0.57, "Cl4": -0.65, "Cl5": -0.6, "Cl6": -0.51, "Cl7": -0.72, "Si8": 1.8, "Cl9": -0.67, "Cl10": -0.7}, "work_function_eV": {"clean": 5.08, "with_it": 5.31}, "d_band_centre_of_the_bonded_atoms_when_clean_eV": -0.18, "moment_of_the_cell_μB": 0.63, "largest_move_of_a_slab_atom_Å": 0.94, "wavenumbers_cm-1": "120i 37 50 54 70 73 85 97 105 111 124 139 143 147 158 162 169 171 185 187 207 248 254 256 268 271 297 331 522 563", "structure_Å": "Mo1 0.00 0.00 0.99; Cl2 1.17 2.16 1.81; Cl3 -0.85 -2.27 1.05; Cl4 3.05 -2.16 1.86; Cl5 -2.12 0.99 2.11; Cl6 0.52 -0.58 3.22; Cl7 6.19 -1.84 3.02; Si8 4.90 -0.45 2.21; Cl9 6.44 1.38 2.17; Cl10 3.79 0.46 3.67; Mo(s) 1.06 0.13 -1.58; Mo(s) -1.68 -1.51 -1.15; Si(s) -1.98 1.00 -0.15; Si(s) 0.48 2.19 -0.25; Si(s) 0.35 -4.28 0.20; Si(s) 2.56 -1.81 -0.38; Si(s) 4.64 -0.38 -0.14; Si(s) 6.37 2.03 -0.07"}}, "notes": ["SiCl4* is taken as it lands from the gas, with no full bond from its Si to the slab. A form with one may be much lower, and may be the one in which it lands on another face.", "Whatever has over nine atoms other than H is in a wider cell than the rest. Each energy is taken against its own cell's clean slab.", "Past the top further bonds part, to give MoCl3* + SiCl3* + 2 Cl*, so the path doesn't end at the equation's products, and any backward rate follows only from detailed balance."], "notes_on_the_results": {"doubts": ["MoCl5* moves an atom of the slab by 0.99 Å, so it doesn't simply lie on the face as that was cut.", "MoCl4* moves an atom of the slab by 0.96 Å, so it doesn't simply lie on the face as that was cut.", "The top moves an atom of the slab by 0.94 Å, so it doesn't simply lie on the face as that was cut."]}, "run_times": ["a search for a fragment's poses with the learned potential PET-MAD (106 atoms): 1,576 s on 16 vCPUs (Intel Xeon).", "a search for a step's saddles with the learned potential PET-MAD (110 atoms): 3,145 s on 16 vCPUs (Intel Xeon).", "rev-vdW-DF2 search for a saddle and its ends in our DFT code, with the learned potential PET-MAD choosing the steps, 2 runs (110 atoms): 1,454 to 5,492 s each on 16 vCPUs (AMD EPYC, Intel Xeon).", "rev-vdW-DF2 relaxation of a slab in our DFT code (100 atoms): 159 s on 16 vCPUs (Intel Xeon).", "rev-vdW-DF2 single point on a slab in our DFT code, with a search for lower electronic states, 3 runs (100 to 110 atoms): 22 to 473 s each on 16 vCPUs (AMD EPYC, Intel Xeon).", "r²SCAN+rVV10 single point on a slab in our DFT code, with a search for lower electronic states, 2 runs (100 to 110 atoms): 117 to 178 s each on 16 vCPUs (AMD EPYC).", "optB88-vdW single point on a slab in our DFT code, with a search for lower electronic states, 2 runs (100 to 110 atoms): 34 to 165 s each on 16 vCPUs (AMD EPYC).", "RPBE single point on a slab in our DFT code, with a search for lower electronic states, 2 runs (100 to 110 atoms): 27 to 116 s each on 16 vCPUs (AMD EPYC, Intel Xeon).", "searches for saddles and their ends with a learned potential, and not DFT (110 atoms): 10 s on one shared H100.", "rev-vdW-DF2 force constants of an adsorbate by finite differences in our DFT code, 2 runs (110 atoms): 907 to 943 s each on 16 vCPUs (AMD EPYC)."]}